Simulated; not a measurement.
{"formula": "NaH2As3O9", "space_group": "P-1", "property": "spin–orbit splittings at the band edges", "method": {"name": "r²SCAN with spin–orbit coupling", "program": "dft", "known_error": "In our tests on 11 semiconductors with no atom heavier than tellurium, r²SCAN's split-off energies were typically 5% under the measured ones (in Carrier and Wei, arXiv:cond-mat/0403409), while its gaps are usually too narrow, and its spin splittings have had only one test against measurement (Sakano et al., arXiv:1205.3005)."}, "notes": ["The bands, and so the gap, were made self-consistent with spin–orbit coupling, with no atom moved.", "The crystal has an inversion, which with time reversal keeps every level twofold, so no band's spins are split.", "Coordinates of k are in the reciprocal axes of the conventional cell.", "The remaining notes are on the crystal's structure and ground state.", "The gap in r²SCAN is typically 20 to 30% too narrow, by our tests."], "structure": {"cell": {"a": 7.203, "b": 7.581, "c": 7.862, "alpha": 110.04, "beta": 107.28, "gamma": 106.3}, "sites": [["Na", "2i", 0.1826, 0.1796, 0.4578], ["H", "2i", 0.1315, 0.8073, 0.8867], ["H", "2i", 0.3748, 0.6368, 0.5765], ["As", "2i", 0.134, 0.6545, 0.333], ["As", "2i", 0.3115, 0.1624, 0.0477], ["As", "2i", 0.3462, 0.5648, 0.0235], ["O", "2i", 0.1029, 0.5567, 0.8543], ["O", "2i", 0.1053, 0.859, 0.4528], ["O", "2i", 0.1058, 0.9234, 0.8722], ["O", "2i", 0.184, 0.3145, 0.0023], ["O", "2i", 0.2219, 0.5352, 0.4688], ["O", "2i", 0.317, 0.7177, 0.2392], ["O", "2i", 0.3945, 0.1985, 0.2799], ["O", "2i", 0.4078, 0.4311, 0.8186], ["O", "2i", 0.4916, 0.8159, 0.0364]], "relaxed_in": "r²SCAN", "starting_structure": "a measured one from the Crystallography Open Database"}, "values": {"r²SCAN_gap_without_the_coupling_eV": 3.8, "r²SCAN_gap_with_the_coupling_eV": 3.8, "valence_top_at": "near k = (0.42, −0.5, 0.08)", "conduction_bottom_at": "Γ", "valence_spin_splitting_meV": 0, "valence_spin_splitting_coefficient_α_eV_Å": 0, "conduction_spin_splitting_meV": 0, "conduction_spin_splitting_coefficient_α_eV_Å": 0}, "ground_state": {"method": "r²SCAN", "program": "dft", "energy_above_hull_meV_per_atom": 0, "magnetic_order": "none"}, "notes_on_the_results": {"notes": ["Without the coupling, neither edge is a threefold level that lies clear of the other bands, so no split-off energy is given."]}, "run_times": {"this_property": ["r²SCAN+SOC single point with band energies (30 atoms, 36 k-points, with a search for the band edges over many further k-points): 24 s on 16 vCPUs (AMD EPYC)."]}}